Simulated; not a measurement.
{"formula": "ZnGeN2", "space_group": "Pna2_1", "property": "electric field gradients and quadrupole couplings", "method": {"name": "r²SCAN", "program": "dft", "known_error": "In our tests on 74 crystals, 83 quadrupole couplings of various elements lay typically 10% from the measured ones, and within 25% four times in five, though small ones can be far off."}, "notes": ["The gradients are for atoms at rest. Vzz is the tensor's principal value of largest size. A coupling is the size of eQVzz/h, for the isotope's tabulated quadrupole moment Q (Stone, IAEA, INDC(NDS)-0833, 2021). A site's number counts its element's sites in the structure's order.", "The remaining notes are on the crystal's structure and ground state.", "The gap in r²SCAN is typically 20 to 30% too narrow, by our tests."], "caution": "Some of these results are doubtful; see the notes after them.", "structure": {"cell": {"a": 5.447, "b": 6.425, "c": 5.187}, "sites": [["Zn", "4a", 0.0837, 0.1245, 0], ["Ge", "4a", 0.0766, 0.6254, 0.0009], ["N", "4a", 0.0661, 0.61, 0.3596], ["N", "4a", 0.0979, 0.1403, 0.393]], "relaxed_in": "r²SCAN", "starting_structure": "a measured one from the Crystallography Open Database"}, "values": {"sites": {"Zn": {"Vzz_1e21_V_per_m2": -1.28, "asymmetry": 0.95, "isotope": "67Zn", "quadrupole_coupling_size_MHz": 3.78, "highest_NQR_line_MHz": 1.01}, "Ge": {"Vzz_1e21_V_per_m2": -0.9, "asymmetry": 0.85, "isotope": "73Ge", "quadrupole_coupling_size_MHz": 4.25, "highest_NQR_line_MHz": 0.665}, "N1": {"Vzz_1e21_V_per_m2": 3.43, "asymmetry": 1.0, "isotope": "14N", "quadrupole_coupling_size_MHz": 1.7, "highest_NQR_line_MHz": 1.7}, "N2": {"Vzz_1e21_V_per_m2": 3.19, "asymmetry": 0.95, "Vzz_axis": "at 28° to its shortest bond (to Ge)", "isotope": "14N", "quadrupole_coupling_size_MHz": 1.58, "highest_NQR_line_MHz": 1.56}}}, "ground_state": {"method": "r²SCAN", "program": "dft", "energy_above_hull_meV_per_atom": 0, "magnetic_order": "none"}, "notes_on_the_results": {"notes": ["By Löwdin's projections, N1's p orbital along the axis of Vzz holds 1.37 electrons, and the two across it 1.62 each on average; N2's p orbital along the axis of Vzz holds 1.37 electrons, and the two across it 1.61 each on average. These counts move charge from anions to cations, so they compare only between sites with like neighbours, and to about 0.03 electron. They can explain a change of tens of percent in a gradient, but no smaller one.", "Where the asymmetry is near 1, Vzz's sign and axis say little."]}, "run_times": {"this_property": ["r²SCAN single point with electric field gradients (16 atoms, 200 k-points): 15 s on 4 vCPUs (AMD EPYC).", "r²SCAN single point (16 atoms, 200 k-points): 21 s on 4 vCPUs (AMD EPYC).", "Together these used 2.4 vCPU-minutes."]}}